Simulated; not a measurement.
{"defect": "interstitial O", "place": "0.0 Å into the monolayer MoS₂ from interface 2, monolayer MoS₂ over amorphous HfO₂", "stack": "amorphous HfO₂ on monolayer MoS₂", "series": ["interstitial O in a stack of amorphous HfO₂ on monolayer MoS₂, by its depth at interface 2, monolayer MoS₂ over amorphous HfO₂"], "model": "The clean cell has 198 atoms and is 12.7 × 11.0 Å in the plane. It repeats 6 Å of monolayer MoS₂ and 13 Å of amorphous HfO₂, with no vacuum. The periodic stack alternates unstrained monolayer MoS₂ with amorphous HfO₂, whose outermost O atoms are 11 Å apart, across van der Waals gaps. One S atom has a weak bond of 2.9 Å to an exposed Hf. The oxide's faces have 2.9 hydroxyl groups per nm². The oxide was melted and quenched alone, between flat walls, on the learned potential NEP89, and then annealed on the learned potential PET-MAD, while a restraint kept the film from polarising along the normal. This one was chosen from 8 that r²SCAN+rVV10 relaxed, by their energies, gaps, built-in fields and odd coordinations. r²SCAN+rVV10 aged it by keeping whichever of 252 local disturbances lowered it without ordering the glass further, and relaxed its atoms and its period. It is one model of many possible local structures.", "method": "Plane-wave PAW DFT in our DFT code, with waves that fade out about a cutoff of 510 eV and end at 561, the one k-point (¼, ¼, ¼) and 0.01 eV of Gaussian smearing. The meta-GGA r²SCAN and the screened hybrid HSE06 each relaxed all the atoms, at a fixed lattice. In this stack r²SCAN has rVV10 and HSE06 has D3(BJ), and the others have no dispersion. In the model that corrects for periodic images, the sheet has its bulk crystal's permittivities over one layer's spacing, and a further 0.6 Å of vacuum, with smoothed edges, parts it from the insulator on each side. That width was fitted to the far atoms' potentials in 58 charged states of such stacks with glasses, and in five with h-BN. The learned potential PET-MAD, which knows no charge, relaxed 74 starts near this site and proposed 26 forms. Rough neutral single points, and then the relaxed states' orbitals, suggested which charges could be stable with the Fermi level between about -0.2 and 2.4 eV on HSE06's scale below. No charge past ±4 was tried, nor past ±2 in a cell that differs from the clean one only by an O atom or an added H. r²SCAN relaxed the likeliest forms, and some that were built by rule, with the charge +2, +1, 0, −1 or −2. In each charge that it held, it also relaxed any new form among the lowest two that another learned potential found from those forms and 32 or more distortions. That search had two rounds, whose starts and forms are counted together, repeats included. The second had more and other distortions, and handed up to twice as many forms to r²SCAN. HSE06 relaxed the lowest of them and further starts, with the charge +1, 0, −1 or −2. Each charge's lowest state was then solved again, in every functional, with a free spin and a search for lower electronic states. A charge counts only if it stays at the defect. Its periodic images are removed by this study's own solution of Komsa and Pasquarello's model, with a Gaussian charge and a fitted dipole between layers of calculated permittivity, lined up at the far atoms. As a check, HSE06 relaxed each state again in a cell of twice the area, without that search. A layer's band edges are calculated apart, in the same functional on a k-mesh, and lined up by the potential at its inner atoms. They are the bulk material's, and lack a thin layer's confinement, though a monolayer's are those of the lone sheet. A crystal's have r²SCAN's shift from spin–orbit coupling, which nothing else has, and a glass's lie in the tails of its bands. No energy has vibrations or temperature.", "known_errors": "Against 10 measured levels of dangling bonds at Si and SiC under SiO₂, HSE06 was 0.58 eV off on average (28% of the gap). That failed our check, as it did no better between like cases than predicting no change. On Si its +1/0 levels were on average 0.31 eV too low (28%), and its 0/−1 levels 0.13 eV too high (12%). On SiC those of a C adatom over a second-layer C, which may not be the measured centre, were 2.01 eV too high (62%). Against 46 measured levels of main-group defects in bulk crystals, placed in the middle of such stacks' channels, HSE06 gave a value for 43, and was 0.13 eV off on average (7% of the gap). That missed our marks, but beat predicting no change between like cases. Against 24 measured levels of transition metals placed likewise, HSE06 was 0.18 eV off on average (13% of the gap). That passed our check. Against 9 measured levels in insulators, which are less surely assigned, HSE06 gave a value for 7, and was 0.54 eV off on average (8% of the insulator's calculated gap), mostly too low. That missed our marks, but beat predicting no change between like cases. Against 36 measured valence offsets at insulators, HSE06 was 0.73 eV off on average (36% of their size), mostly too low. That missed our marks, but beat predicting no change between like cases. HSE06's isotropic hyperfine couplings were a median of 22% from 9 measured ones. That missed our marks, but beat predicting no change between like cases. A 4×4 k-mesh moved r²SCAN's formation energies of seven defects by up to 0.03 eV (about 1%) in a stack on Si that is 12 Å wide, and a Si vacancy's by 0.18 eV (about 5%) in one of 11 Å. The search for forms had one round unless the method says two, and it can miss a lower one, above all in a glass. After one round, a harder search put some charge over 0.1 eV lower in r²SCAN in 18 of 70 random defects, by 0.55 eV on average (19% of those formation energies) and up to 1.3. After two, a third round did so in 8 of 50 others, by 0.47 eV on average (23% of those formation energies) and up to 1.0. A state with fewer than two unpaired electrons had our DFT code's light search for lower electronic states, and its standard one lowered none of 180 such states. In 139 defects, VASP's r²SCAN levels on the same structures differed by 0.02 eV on average (0.8% of the first layer's HSE06 gap).", "notes": ["In HSE06's charge 0, −1 and −2 the stack has rebonded well beyond the defect, and an atom over 5 Å away has moved by over 1 Å. Its energy and levels include that rearrangement.", "In HSE06's charge 0 and −1 the whole sheet has slid along the film, as only so small a cell allows. That is in its energy.", "A cell of twice the area moves HSE06's energy of charge −2 by +0.22 eV, so the values aren't converged to better than that.", "In HSE06's charge 0 and −1 the atoms that have moved or rebonded reach nearly or right across the cell, so that form may need its own periodic images. "], "conventions": "Edges, levels and orbitals count from each functional's own valence edge of monolayer MoS₂, where that layer comes nearest to the defect. A formation energy has the Fermi level there, and exchanges atoms with O₂ molecules. Atoms keep their numbers in the clean stack. The near atoms' places count from the defect's centre, with z across the layers. Each is at its periodic image nearest that, so a bond may cross the cell's edge. An IAO charge is an atom's charge in our DFT code's intrinsic atomic orbitals. A distortion leaves out any shift of the whole sheet against the film.", "band_edges_eV": {"HSE06": {"monolayer MoS₂": {"valence": 0.0, "conduction": 2.12}, "amorphous HfO₂": {"valence": -0.91, "conduction": 4.64}}, "HISS": {"monolayer MoS₂": {"valence": 0.0, "conduction": 2.14}, "amorphous HfO₂": {"valence": -1.33, "conduction": 5.02}}, "TASK": {"monolayer MoS₂": {"valence": 0.0, "conduction": 1.76}, "amorphous HfO₂": {"valence": -0.42, "conduction": 4.9}}, "r²SCAN": {"monolayer MoS₂": {"valence": 0.0, "conduction": 1.73}, "amorphous HfO₂": {"valence": -0.51, "conduction": 3.91}}}, "lowest held charges as the Fermi level rises through the gap of monolayer MoS₂": {"HSE06": ["0", "−2"], "HISS": ["0", "−2"], "TASK": ["0"], "r²SCAN": ["0", "−1", "−2"]}, "charge_transition_levels": [{"charges": "0/−1", "eV": {"HSE06": 2.03, "HISS": 2.1, "TASK": 1.97, "r²SCAN": 1.65}, "against monolayer MoS₂": {"in the gap": ["HSE06", "HISS", "r²SCAN"], "over the conduction edge": ["TASK"]}, "in_HSE06": {"both_charges_can_be_the_lowest": false, "mass_weighted_distortion_angstrom_root_u": 2.3, "from the edges of monolayer MoS₂, eV": {"over_valence": 2.03, "under_conduction": 0.09}, "from the edges of amorphous HfO₂, eV": {"over_valence": 2.94, "under_conduction": 2.61}, "at the fixed atoms of charge −1": {"vertical_level_eV": 1.65, "relaxation_energy_eV": 0.38}}}, {"charges": "0/−2", "eV": {"HSE06": 1.99, "HISS": 2.05, "TASK": 2.03, "r²SCAN": 1.65}, "against monolayer MoS₂": {"in the gap": ["HSE06", "HISS", "r²SCAN"], "over the conduction edge": ["TASK"]}, "in_HSE06": {"both_charges_can_be_the_lowest": true, "mass_weighted_distortion_angstrom_root_u": 6.3, "from the edges of monolayer MoS₂, eV": {"over_valence": 1.99, "under_conduction": 0.13}, "from the edges of amorphous HfO₂, eV": {"over_valence": 2.9, "under_conduction": 2.65}}}, {"charges": "−1/−2", "eV": {"HSE06": 1.95, "HISS": 2.0, "TASK": 2.1, "r²SCAN": 1.65}, "against monolayer MoS₂": {"in the gap": ["HSE06", "HISS", "r²SCAN"], "over the conduction edge": ["TASK"]}, "in_HSE06": {"both_charges_can_be_the_lowest": false, "mass_weighted_distortion_angstrom_root_u": 4.7, "from the edges of monolayer MoS₂, eV": {"over_valence": 1.95, "under_conduction": 0.17}, "from the edges of amorphous HfO₂, eV": {"over_valence": 2.86, "under_conduction": 2.7}, "at the fixed atoms of charge −1": {"vertical_level_eV": 2.34, "relaxation_energy_eV": 0.39}, "at the fixed atoms of charge −2": {"vertical_level_eV": 1.6, "relaxation_energy_eV": 0.34}}}], "U = E(q+1) + E(q−1) − 2E(q), in eV, by q": {"−1": {"HSE06": -0.08, "HISS": -0.1, "TASK": 0.13, "r²SCAN": 0.01}}, "charge_states": [{"charge": "0", "formation_energy_eV": {"HSE06": -0.95, "HISS": -0.67, "r²SCAN": -1.05}, "in_HSE06": {"net_spin_moment_mu_B": 0, "atoms": [{"atom": "O199", "bonds_angstrom": {"S16": 1.505, "Hf76": 2.382}, "bond_angles_degrees": [164.5], "iao_charge": -0.83}, {"atom": "Hf61", "bonds_angstrom": {"O177": 2.032, "O165": 2.057, "O123": 2.077, "O163": 2.089, "O182": 2.109, "O147": 2.183}, "iao_charge": 1.53, "iao_charge_in_the_clean_stack": 1.5}, {"atom": "O175", "bonds_angstrom": {"Hf67": 1.939, "Hf91": 1.997}, "bond_angles_degrees": [142.4], "iao_charge": -0.75, "iao_charge_in_the_clean_stack": -0.8}, {"atom": "Hf76", "bonds_angstrom": {"O117": 1.963, "O140": 2.014, "O147": 2.102, "O135": 2.156, "O181": 2.171, "O199": 2.382}, "iao_charge": 1.62, "iao_charge_in_the_clean_stack": 1.6}, {"atom": "O136", "bonds_angstrom": {"Hf81": 1.97, "Hf82": 1.972}, "bond_angles_degrees": [103.0], "iao_charge": -0.77, "iao_charge_in_the_clean_stack": -0.84}, {"atom": "Hf80", "bonds_angstrom": {"O187": 1.952, "O164": 2.063, "O182": 2.102, "O112": 2.153, "O188": 2.174, "O163": 2.192}, "iao_charge": 1.56, "iao_charge_in_the_clean_stack": 1.58}, {"atom": "O142", "bonds_angstrom": {"Hf81": 2.054, "Hf82": 2.077, "Hf49": 2.164}, "bond_angles_degrees": [96.5, 96.6, 105.8], "iao_charge": -0.77, "iao_charge_in_the_clean_stack": -0.79}, {"atom": "Hf82", "bonds_angstrom": {"O136": 1.972, "O146": 2.069, "O142": 2.077, "O103": 2.106, "O131": 2.111, "O125": 2.175}, "iao_charge": 1.47, "iao_charge_in_the_clean_stack": 1.57}], "new_bonds_angstrom": {"S16–O199": 1.5, "Hf49–O142": 2.16, "Hf52–O143": 2.35, "Hf58–O159": 2.53, "Hf76–O199": 2.38}, "broken_bonds_angstrom": {"Hf61–O175": 3.31, "Hf76–O136": 3.51, "Hf80–O142": 3.24, "Hf82–O189": 3.42}, "largest_move_of_a_host_atom_angstrom": {"within 5 Å": 1.39, "beyond": 1.23}, "included_correction_for_periodic_images_eV": 0.0, "near_atoms_angstrom": {"O199": [0.0, 0.0, 0.0], "S16": [-0.25, 0.13, 1.48], "Hf76": [0.59, -0.79, -2.17], "O136": [-2.56, 0.38, -1.16], "S14": [1.28, -2.58, 1.51], "S28": [2.86, 0.17, 1.53], "O147": [-1.29, -1.61, -2.61], "O181": [2.73, -0.63, -1.81], "O135": [1.24, 1.14, -2.89], "O140": [1.29, -2.62, -1.71], "Mo26": [1.28, -0.76, 3.05], "S3": [1.27, 2.94, 1.45], "S44": [-1.95, -2.58, 1.44], "Mo1": [-0.35, 2.04, 2.95], "Mo48": [-1.95, -0.75, 2.96], "O146": [-1.1, 2.65, -2.29], "S31": [-1.97, 2.94, 1.44], "Hf81": [-3.32, -1.05, -2.28], "Hf82": [-3.06, 2.02, -2.13], "O117": [0.92, -1.06, -4.08], "O165": [-1.21, -4.34, -2.2], "O164": [-0.87, 1.02, -5.0], "O142": [-3.9, 0.58, -3.38], "Hf61": [-1.6, -3.31, -3.94], "O125": [-3.34, 4.07, -1.47], "O163": [-3.08, -1.89, -4.35], "O123": [0.37, -3.92, -4.2], "O103": [-3.02, 3.23, -3.85], "O131": [-5.14, 2.18, -1.84], "Hf80": [-1.97, -0.57, -5.71], "O182": [-0.94, -2.41, -5.73], "Hf49": [-5.99, 0.5, -2.86], "O188": [-3.14, 1.23, -6.01], "O177": [-2.74, -4.98, -4.18], "Hf91": [0.94, 4.97, -5.56], "O187": [-1.43, -0.42, -7.58], "O112": [-3.78, -1.2, -6.7], "O175": [-0.55, -5.1, -6.52], "Hf67": [-0.93, -3.98, -8.05]}}, "higher_forms_without_the_electronic_search": {"r²SCAN": [{"eV_higher": 0.11, "net_spin_moment_mu_B": 0, "new_bonds_angstrom": {"S14–O199": 1.51, "Hf49–O142": 2.19, "Hf58–O159": 2.53, "Hf76–O199": 2.27}, "broken_bonds_angstrom": {"Hf61–O175": 3.24, "Hf76–O136": 3.46, "Hf80–O142": 3.16, "Hf82–O189": 3.33}}, {"eV_higher": 0.21, "net_spin_moment_mu_B": 0, "new_bonds_angstrom": {"S14–O199": 1.49, "Hf76–O199": 2.35}}, {"eV_higher": 1.76, "net_spin_moment_mu_B": 0, "new_bonds_angstrom": {"Mo12–O199": 2.16, "S44–O199": 1.56}, "broken_bonds_angstrom": {"Mo12–S44": 3.03}}, {"eV_higher": 1.79, "net_spin_moment_mu_B": 0, "new_bonds_angstrom": {"S11–O199": 1.56, "Mo23–O199": 2.14}, "broken_bonds_angstrom": {"S11–Mo23": 3.03}}, {"eV_higher": 1.84, "net_spin_moment_mu_B": 0, "new_bonds_angstrom": {"S5–O199": 1.56, "Mo9–O199": 2.17}, "broken_bonds_angstrom": {"S5–Mo9": 3.03}}, {"eV_higher": 2.03, "net_spin_moment_mu_B": 0, "new_bonds_angstrom": {"Hf76–O199": 2.27, "O140–O199": 1.48}}]}}, {"charge": "−1", "formation_energy_eV": {"HSE06": 1.08, "HISS": 1.42, "r²SCAN": 0.6}, "in_HSE06": {"net_spin_moment_mu_B": 1, "atoms": [{"atom": "O199", "bonds_angstrom": {"S16": 1.557, "Hf76": 2.188}, "bond_angles_degrees": [166.8], "iao_charge": -0.82}, {"atom": "Hf61", "bonds_angstrom": {"O177": 2.036, "O165": 2.054, "O123": 2.076, "O163": 2.09, "O182": 2.112, "O147": 2.172}, "iao_charge": 1.52, "iao_charge_in_the_clean_stack": 1.5}, {"atom": "O175", "bonds_angstrom": {"Hf67": 1.937, "Hf91": 1.997}, "bond_angles_degrees": [142.9], "iao_charge": -0.75, "iao_charge_in_the_clean_stack": -0.8}, {"atom": "Hf76", "bonds_angstrom": {"O117": 2.005, "O140": 2.018, "O147": 2.117, "O181": 2.168, "O135": 2.169, "O199": 2.188}, "iao_charge": 1.61, "iao_charge_in_the_clean_stack": 1.6}, {"atom": "O136", "bonds_angstrom": {"Hf81": 1.966, "Hf82": 1.97}, "bond_angles_degrees": [103.2], "iao_charge": -0.77, "iao_charge_in_the_clean_stack": -0.84}, {"atom": "Hf80", "bonds_angstrom": {"O187": 1.953, "O164": 2.062, "O182": 2.104, "O112": 2.155, "O188": 2.174, "O163": 2.189}, "iao_charge": 1.55, "iao_charge_in_the_clean_stack": 1.58}, {"atom": "O142", "bonds_angstrom": {"Hf81": 2.055, "Hf82": 2.078, "Hf49": 2.166}, "bond_angles_degrees": [96.4, 96.6, 105.5], "iao_charge": -0.77, "iao_charge_in_the_clean_stack": -0.79}, {"atom": "Hf82", "bonds_angstrom": {"O136": 1.97, "O146": 2.067, "O142": 2.078, "O131": 2.109, "O103": 2.116, "O125": 2.177}, "iao_charge": 1.47, "iao_charge_in_the_clean_stack": 1.57}], "new_bonds_angstrom": {"S16–O199": 1.56, "Hf49–O142": 2.17, "Hf52–O143": 2.32, "Hf58–O159": 2.52, "Hf76–O199": 2.19}, "broken_bonds_angstrom": {"Hf61–O175": 3.32, "Hf76–O136": 3.51, "Hf80–O142": 3.24, "Hf82–O189": 3.42}, "largest_move_of_a_host_atom_angstrom": {"within 5 Å": 1.4, "beyond": 1.24}, "hirshfeld_spins": {"Mo48": 0.22, "Mo1": 0.13, "S16": 0.12, "Mo42": 0.09}, "hyperfine_couplings_MHz": [{"atom": "S16", "isotope": "S-33", "isotropic": 284.6, "principal_values": [276.3, 280.7, 296.8]}, {"atom": "O199", "isotope": "O-17", "isotropic": -66.0, "principal_values": [-94.9, -52.9, -50.4]}, {"atom": "Mo48", "isotope": "Mo-95", "isotropic": -3.9, "principal_values": [-15.4, -5.2, 8.9]}, {"atom": "Mo1", "isotope": "Mo-95", "isotropic": -6.0, "principal_values": [-13.1, -7.0, 2.0]}], "localised_orbitals": [{"eV": 1.73, "spin": "up", "filling": 1.0, "share_on_the_near_atoms": 0.54, "largest_shares": {"Mo48": 0.15, "S16": 0.11, "Mo1": 0.1, "Mo42": 0.07}}], "included_correction_for_periodic_images_eV": 0.02, "near_atoms_angstrom": {"O199": [0.13, -0.04, -0.14], "S16": [-0.34, 0.17, 1.33], "Hf76": [0.63, -0.8, -2.13], "O136": [-2.53, 0.36, -1.15], "S28": [2.76, 0.24, 1.52], "S14": [1.15, -2.53, 1.5], "Mo26": [1.13, -0.68, 3.01], "O147": [-1.26, -1.63, -2.61], "O135": [1.28, 1.12, -2.9], "O181": [2.77, -0.66, -1.82], "O140": [1.33, -2.65, -1.71], "S3": [1.16, 2.99, 1.46], "S44": [-2.07, -2.52, 1.45], "Mo1": [-0.45, 2.02, 2.94], "Mo48": [-2.0, -0.65, 2.96], "O146": [-1.06, 2.64, -2.29], "S31": [-2.08, 2.98, 1.45], "Hf81": [-3.28, -1.07, -2.27], "Hf82": [-3.02, 2.0, -2.12], "O117": [0.94, -1.07, -4.09], "O165": [-1.18, -4.36, -2.21], "O142": [-3.86, 0.57, -3.37], "O164": [-0.84, 1.01, -5.0], "Hf61": [-1.56, -3.32, -3.94], "O125": [-3.31, 4.07, -1.48], "O163": [-3.04, -1.9, -4.35], "O123": [0.4, -3.93, -4.2], "O103": [-2.99, 3.21, -3.86], "O131": [-5.11, 2.17, -1.84], "Hf80": [-1.93, -0.59, -5.71], "O182": [-0.92, -2.43, -5.74], "Hf49": [-5.96, 0.49, -2.85], "O188": [-3.11, 1.22, -6.01], "O177": [-2.7, -4.99, -4.19], "Hf91": [0.98, 4.95, -5.55], "O187": [-1.4, -0.44, -7.58], "O112": [-3.74, -1.21, -6.7], "O175": [-0.51, -5.13, -6.52], "Hf67": [-0.9, -3.99, -8.04]}}, "higher_forms_without_the_electronic_search": {"r²SCAN": [{"eV_higher": 0.15, "net_spin_moment_mu_B": 1, "new_bonds_angstrom": {"S14–O199": 1.6, "Hf49–O142": 2.19, "Hf58–O159": 2.52, "Hf76–O199": 2.12}, "broken_bonds_angstrom": {"Hf61–O175": 3.24, "Hf76–O136": 3.41, "Hf80–O142": 3.17, "Hf82–O189": 3.34}}, {"eV_higher": 0.35, "net_spin_moment_mu_B": 1, "new_bonds_angstrom": {"S14–O199": 1.56, "Hf76–O199": 2.17}}, {"eV_higher": 0.68, "net_spin_moment_mu_B": 1, "new_bonds_angstrom": {"S44–O199": 1.51, "Hf49–O142": 2.19, "Hf58–O159": 2.53, "Hf81–O199": 2.54}, "broken_bonds_angstrom": {"Hf61–O175": 3.23, "Hf76–O136": 3.37, "Hf80–O142": 3.15, "Hf82–O189": 3.39}}, {"eV_higher": 0.75, "net_spin_moment_mu_B": 1, "new_bonds_angstrom": {"Hf76–O199": 2.2, "Hf80–O147": 2.22, "Hf81–O199": 2.09}}, {"eV_higher": 2.01, "net_spin_moment_mu_B": 1, "new_bonds_angstrom": {"S11–O199": 1.56, "Mo23–O199": 2.25}}]}}, {"charge": "−2", "formation_energy_eV": {"HSE06": 3.02, "HISS": 3.42, "r²SCAN": 2.25}, "in_HSE06": {"net_spin_moment_mu_B": 0, "atoms": [{"atom": "O199", "bonds_angstrom": {"S16": 1.637, "Hf76": 2.028}, "bond_angles_degrees": [163.8], "iao_charge": -0.8}, {"atom": "Hf61", "bonds_angstrom": {"O177": 2.038, "O165": 2.054, "O123": 2.075, "O163": 2.096, "O182": 2.121, "O147": 2.142}, "iao_charge": 1.52, "iao_charge_in_the_clean_stack": 1.5}, {"atom": "O175", "bonds_angstrom": {"Hf67": 1.938, "Hf91": 1.997}, "bond_angles_degrees": [142.4], "iao_charge": -0.75, "iao_charge_in_the_clean_stack": -0.8}, {"atom": "Hf76", "bonds_angstrom": {"O140": 2.025, "O199": 2.028, "O117": 2.058, "O147": 2.134, "O181": 2.178, "O135": 2.194}, "iao_charge": 1.59, "iao_charge_in_the_clean_stack": 1.6}, {"atom": "O136", "bonds_angstrom": {"Hf81": 1.953, "Hf82": 1.964}, "bond_angles_degrees": [104.0], "iao_charge": -0.75, "iao_charge_in_the_clean_stack": -0.84}, {"atom": "Hf80", "bonds_angstrom": {"O187": 1.953, "O164": 2.059, "O182": 2.109, "O112": 2.155, "O188": 2.177, "O163": 2.191}, "iao_charge": 1.55, "iao_charge_in_the_clean_stack": 1.58}, {"atom": "O142", "bonds_angstrom": {"Hf81": 2.063, "Hf82": 2.078, "Hf49": 2.164}, "bond_angles_degrees": [96.4, 96.4, 105.2], "iao_charge": -0.78, "iao_charge_in_the_clean_stack": -0.79}, {"atom": "Hf82", "bonds_angstrom": {"O136": 1.964, "O146": 2.071, "O142": 2.078, "O131": 2.106, "O103": 2.111, "O125": 2.181}, "iao_charge": 1.47, "iao_charge_in_the_clean_stack": 1.57}], "new_bonds_angstrom": {"S16–O199": 1.64, "Hf49–O142": 2.16, "Hf52–O143": 2.36, "Hf58–O159": 2.55, "Hf76–O199": 2.03}, "broken_bonds_angstrom": {"Hf61–O175": 3.29, "Hf76–O136": 3.46, "Hf80–O142": 3.24, "Hf82–O189": 3.39}, "largest_move_of_a_host_atom_angstrom": {"within 5 Å": 1.35, "beyond": 1.23}, "localised_orbitals": [{"eV": 1.64, "spin": "both", "filling": 1.0, "share_on_the_near_atoms": 0.33, "largest_shares": {"Mo1": 0.31, "S16": 0.12, "O199": 0.07, "Mo48": 0.06}}], "included_correction_for_periodic_images_eV": 0.06, "near_atoms_angstrom": {"O199": [0.05, -0.42, -0.23], "S16": [-0.31, 0.43, 1.12], "Hf76": [0.61, -0.96, -2.1], "O136": [-2.52, 0.21, -1.2], "S14": [1.21, -2.21, 1.53], "Mo26": [1.12, -0.31, 2.96], "S28": [2.77, 0.63, 1.51], "S44": [-2.02, -2.19, 1.45], "O135": [1.27, 0.98, -2.91], "O181": [2.76, -0.81, -1.84], "O147": [-1.28, -1.78, -2.67], "Mo48": [-1.94, -0.29, 2.89], "O140": [1.33, -2.81, -1.73], "O146": [-1.08, 2.5, -2.31], "S3": [1.12, 3.33, 1.55], "Mo1": [-0.46, 2.43, 3.13], "Hf82": [-3.04, 1.86, -2.13], "S31": [-2.0, 3.33, 1.53], "Hf81": [-3.29, -1.21, -2.29], "O117": [0.93, -1.2, -4.12], "O165": [-1.19, -4.5, -2.23], "O164": [-0.85, 0.88, -5.01], "O142": [-3.88, 0.43, -3.39], "O125": [-3.32, 3.92, -1.49], "Hf61": [-1.57, -3.46, -3.97], "O163": [-3.06, -2.05, -4.38], "O103": [-3.0, 3.07, -3.86], "O131": [-5.12, 2.03, -1.83], "O123": [0.4, -4.07, -4.22], "Hf80": [-1.94, -0.72, -5.72], "O182": [-0.94, -2.57, -5.79], "Hf49": [-5.97, 0.35, -2.84], "O188": [-3.12, 1.09, -6.01], "O177": [-2.73, -5.13, -4.19], "Hf91": [0.96, 4.83, -5.55], "O187": [-1.41, -0.54, -7.59], "O112": [-3.75, -1.33, -6.72], "O175": [-0.53, -5.25, -6.53], "Hf67": [-0.9, -4.08, -8.03]}}, "change of HSE06's formation energy in a cell of twice the area, eV": 0.22, "higher_forms_without_the_electronic_search": {"HSE06": [{"eV_higher": 0.14, "net_spin_moment_mu_B": 0, "new_bonds_angstrom": {"Hf49–O142": 2.17, "Hf76–O199": 1.83}, "broken_bonds_angstrom": {"Hf61–O175": 3.33, "Hf76–O136": 3.61, "Hf80–O142": 3.25, "Hf82–O189": 3.44}}], "r²SCAN": [{"eV_higher": 0.04, "net_spin_moment_mu_B": 0, "new_bonds_angstrom": {"Hf49–O142": 2.19, "Hf58–O159": 2.54, "Hf76–O199": 1.85}, "broken_bonds_angstrom": {"Hf61–O175": 3.32, "Hf76–O136": 3.6, "Hf80–O142": 3.22, "Hf82–O189": 3.44}}, {"eV_higher": 0.14, "net_spin_moment_mu_B": 0, "new_bonds_angstrom": {"S14–O199": 1.69, "Hf49–O142": 2.19, "Hf58–O159": 2.52, "Hf76–O199": 2.02}, "broken_bonds_angstrom": {"Hf61–O175": 3.24, "Hf76–O136": 3.38, "Hf80–O142": 3.18, "Hf82–O189": 3.33}}, {"eV_higher": 0.36, "net_spin_moment_mu_B": 0, "new_bonds_angstrom": {"S14–O199": 1.61, "Hf76–O199": 2.07}}, {"eV_higher": 0.49, "net_spin_moment_mu_B": 0, "new_bonds_angstrom": {"Hf76–O199": 2.14, "Hf80–O147": 2.19, "Hf81–O199": 1.95}, "broken_bonds_angstrom": {"Hf81–O96": 2.94}}, {"eV_higher": 0.99, "net_spin_moment_mu_B": 0, "new_bonds_angstrom": {"S11–O199": 1.63, "Hf58–O159": 2.5, "Hf85–O199": 2.03}, "broken_bonds_angstrom": {"Hf50–O151": 3.07}}]}}], "to_add_to_HSE06's_formation_energies_eV": {"with O from amorphous HfO₂ that is in equilibrium with the element Hf": 5.25}, "charges_tried_and_not_held": {"HSE06": {"+1": "a hole lay in the stack's own filled states, wholly or in part"}, "r²SCAN": {"+2": "a hole lay in the stack's own filled states, wholly or in part", "+1": "a hole lay in the stack's own filled states, wholly or in part"}}, "agreement_of_the_functionals": {"formation_energies_of_one_sign": "3 of 3"}, "run_times": ["r²SCAN relaxation in our DFT code, 36 runs (198 to 199 atoms): 98 to 689 s each on 16 vCPUs (AMD EPYC, AMD EPYC 9755, Intel Xeon, Intel Xeon 6975P-C).", "search of the defect's forms with the learned potential PET-MAD, 2 runs (199 atoms): 220 to 271 s each on 16 vCPUs (AMD EPYC, Intel Xeon).", "r²SCAN single point with a search for lower states in our DFT code, 4 runs (198 to 199 atoms): 454 to 1,663 s each on 16 vCPUs (AMD EPYC, AMD EPYC 9755, Intel Xeon).", "r²SCAN rough single points on the proposed forms in our DFT code, 8 runs (199 atoms): 38 to 229 s each on 16 vCPUs (AMD EPYC, Intel Xeon).", "relaxations with a learned potential, and not DFT, 6 runs (199 atoms): 4 to 14 s each on one shared H100.", "r²SCAN relaxation in our DFT code, 2 runs (198 to 199 atoms): 14 to 33 s each on one H100.", "r²SCAN single point with a search for lower states in our DFT code, 3 runs (199 atoms): 20 to 26 s each on one H100.", "HSE06 relaxation in our DFT code (198 atoms): 648 s on 16 vCPUs (AMD EPYC).", "HSE06 single point with a search for lower states in our DFT code (198 atoms): 58 s on one H200.", "HSE06 relaxation in our DFT code, 8 runs (199 to 397 atoms): 22 to 338 s each on one H100.", "HSE06 single point with a search for lower states in our DFT code, 6 runs (199 atoms): 55 to 199 s each on one H100.", "HISS single point with a search for lower states in our DFT code, 4 runs (198 to 199 atoms): 81 to 137 s each on one H100.", "TASK single point with a search for lower states in our DFT code, 3 runs (199 atoms): 20 to 37 s each on one H100.", "TASK single point with a search for lower states in our DFT code (198 atoms): 451 s on 16 vCPUs (AMD EPYC).", "HSE06 relaxation in our DFT code (396 atoms): 50 s on one H200."]}